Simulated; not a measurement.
{"formula": "SrAu4Sn6", "space_group": "I-42m", "property": "Mössbauer parameters", "of": {"nucleus": "119Sn"}, "method": {"name": "r²SCAN", "program": "dft", "known_error": "In our tests its isomer shifts missed 27 measured ones by 0.12 mm/s on average, and its splittings were typically a quarter off, and too large for tin(II)."}, "notes": ["The parameters are for atoms at rest. Velocities are for the γ ray of 23.87 keV. The splitting has the sign of eQVzz, for the excited level's tabulated quadrupole moment Q of −132 mb (Stone, IAEA, INDC(NDS)-0833, 2021). A site's number counts its element's sites in the structure's order.", "The isomer shift is against CaSnO₃ or SnO₂, from the density at the nucleus by a straight line that is fitted to the measured shifts of 27 sites. How well it ranks similar crystals hasn't been tested.", "Spin–orbit coupling is left out, which can move the gradients at and beside Au and Sn. In our tests it moved some heavy elements' by next to nothing, and Bi's in Bi₂Se₃ by over half.", "Where the asymmetry is near 1, the signs and Vzz's axis say little.", "The remaining notes are on the crystal's structure and ground state.", "r²SCAN puts grey tin, the reference for Sn, about 0.1 eV per atom too far below white tin, the metal (against the real difference in Mehl et al., arXiv:2010.07168). So a metal's formation energy can be about 0.1 eV too high for each Sn atom, as our fit to measured intermetallics also finds, with a wide scatter. That changes its energy above the hull only where elemental Sn is a competing phase."], "values": {"sites": {"Sn1": {"isomer_shift_mm_per_s": 2.56, "quadrupole_splitting_mm_per_s": 0.83, "Vzz_1e21_V_per_m2": -9.99, "asymmetry": 0.14, "Vzz_axis": "at right angles to c"}, "Sn2": {"isomer_shift_mm_per_s": 2.28, "quadrupole_splitting_mm_per_s": 0.76, "Vzz_1e21_V_per_m2": -8.04, "asymmetry": 0.95, "Vzz_axis": "at 24° to its shortest bond (to Au)"}}, "mean_isomer_shift_mm_per_s": 2.38}, "structure": {"cell": {"a": 7.604, "c": 9.903}, "sites": [["Sr", "2a", 0, 0, 0], ["Au", "8i", 0.2218, 0.2218, 0.3954], ["Sn", "4c", 0, 0.5, 0], ["Sn", "8i", 0.1438, 0.1438, 0.6659]], "relaxed_in": "r²SCAN", "starting_structure": "a calculated one from the Alexandria database"}, "ground_state": {"method": "r²SCAN", "program": "dft", "energy_above_hull_meV_per_atom": 76, "magnetic_order": "none"}, "notes_on_the_results": {"notes": ["By Löwdin's projections, Sn1's valence shell holds 1.67 s and 2.58 p electrons, of which the p orbital along the axis of Vzz holds 0.98 electrons, and the two across it 0.80 each on average; Sn2's valence shell holds 1.59 s and 2.67 p electrons, of which the p orbital along the axis of Vzz holds 0.95 electrons, and the two across it 0.86 each on average. These counts move charge from anions to cations, so they compare only between sites with like neighbours, and to about 0.03 electron. In our tests an imbalance of under 0.2 electron followed the gradient poorly. In a few test crystals an s electron was worth about +3.6 mm/s of shift, and a p electron −0.4."]}, "run_times": {"this_property": ["r²SCAN single point with electric field gradients (11 atoms, 9×9×9 k-mesh): 30 s on 16 vCPUs (Intel Xeon).", "r²SCAN single point with electric field gradients (11 atoms, 7×7×7 k-mesh): 34 s on 4 vCPUs (Intel Xeon).", "r²SCAN single point (11 atoms, 7×7×7 k-mesh): 42 s on 4 vCPUs (Intel Xeon).", "Together these used 13 vCPU-minutes."]}}